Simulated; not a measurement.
{"formula": "Y2Si2O7", "space_group": "C2/m", "property": "point defect", "of": {"defect": "Pr on Y's site"}, "method": {"name": "HSE06 supercell at one k-point, with the atoms held where r²SCAN left them after a search in PBEsol, and corrected for its size, with the 4f electrons of Pr held in the core, as many as Pr³⁺ has", "program": "VASP 6.6.1, with our DFT code for the band gap and the permittivities, and pydefect 0.10.1 for the correction", "known_error": "This sort of defect wasn't checked systematically, but donors' levels deeper than 0.1 eV were 0.3 eV from measured ones on average, and anion vacancies' 0.5 eV; any level at which the 4f shell of Pr gains or loses an electron is missing, and so is any charge that needs one."}, "notes": ["Charges from +2 to −2 were calculated, in a supercell of 66 atoms whose images lie 9.5 Å apart. There, at one mean-value k-point, away from Γ, VASP relaxed 14 defect structures with PBEsol, and then, with r²SCAN, the best at each charge that the defect held. A relaxation stops, often at its first step in the second functional, once it is predicted to gain under 4 meV more in the first or 8 meV in the second, and that gain is counted. One that runs out of steps may have up to 50 meV left. The size correction (after Kumagai and Oba) uses a static permittivity of 8.1 to 9.4 by axis.", "An electron that might trap itself beside it wasn't sought.", "The remaining notes are on the crystal's structure and ground state.", "The gap in r²SCAN is typically 20 to 30% too narrow, by our tests."], "caution": "Some of these results are doubtful; see the notes after them.", "structure": {"cell": {"a": 6.884, "b": 8.992, "c": 4.732, "beta": 101.8}, "sites": [["Y", "4g", 0, 0.3065, 0], ["Si", "4i", 0.2179, 0, 0.4128], ["O", "2c", 0, 0, 0.5], ["O", "4i", 0.3798, 0, 0.7144], ["O", "8j", 0.2357, 0.1489, 0.2224]], "relaxed_in": "r²SCAN", "starting_structure": "a measured one from the Crystallography Open Database"}, "values": {"stable_charges": null, "transition_levels": null}, "ground_state": {"method": "r²SCAN", "program": "our DFT code", "energy_above_hull_meV_per_atom": 0, "magnetic_order": "none"}, "notes_on_the_results": {"notes": ["VASP then ran HSE06 on three of the defect's structures and on the perfect cell, with the atoms held. Those are the states that were stable in r²SCAN or might become so, and the hybrid hasn't tested any other charge. The valence-band top is the perfect cell's highest level, moved by r²SCAN's step from its k-point to the true top, and the gap of 6.6 eV is HSE06's by our DFT code.", "Its levels in HSE06 aren't settled, since the study in r²SCAN, with self-interaction taken out, traps a hole on it, and the hybrid binds it less than that study does, and by under 0.6 eV if at all, on a structure from that study.", "Counting from the valence-band top, the study from r²SCAN's energies, in the same gap, has (+1/0) at 1.04 eV. That study's energy at a charge of +1 isn't plain r²SCAN's, whose self-interaction tends to spread a carrier. The trapped hole's energy is taken from its orbital, as calculated in the same structure without that carrier. Not all of that study's levels are settled.", "These further numbers aren't settled. By HSE06's own states, at +1, 0 and −1, (+1/0) lies 0.38 eV above the valence-band top."]}, "run_times": {"this_property": ["Our DFT code, r²SCAN single point (11 atoms, 75 k-points): 4 s on 4 vCPUs (AMD EPYC).", "Our DFT code, HSE06 single point with band energies (11 atoms, 36 k-points, bands at 2 k-points): 18 s on 16 vCPUs (AMD EPYC).", "Our DFT code, r²SCAN single point with band energies (11 atoms, 150 k-points, bands at 4 k-points): 4 s on 4 vCPUs (AMD EPYC).", "Our DFT code, r²SCAN DFPT Γ-point phonons, permittivity and Born charges with their ground state (11 atoms, 75 k-points, 75-point k-mesh for the density and further k-points of its own for the field's response): 20 s on 16 vCPUs (AMD EPYC).", "pydefect, finite-size charge corrections, 22 runs: 2 to 4 s each on 4 vCPUs (AMD EPYC), summing to 54 s.", "Its runs, timed or not, include those on the perfect crystal, and the semilocal search for the defect's structures."]}}